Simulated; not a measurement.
{"formula": "Ca2RhAgN", "space_group": "P4/mmm", "property": "relaxed structure and formation energy", "method": {"name": "r²SCAN", "program": "dft", "known_error": "On compounds other than oxides and halides in our tests, it missed measured formation enthalpies by 0.06 eV per atom and volumes by 1.6% on average. Its competing phases and elements may have used any of our builds. Put on one zero, their energies agreed within 0.13 meV per atom in nine of ten, but about one magnetic run in fifty ended in another state."}, "notes": ["A learned potential took the relaxation's first steps, and DFT finished it. No distortion of lower symmetry was looked for, except any that an order of spins or orbitals brings, so the crystal may be unstable against one.", "The hull is built from a list of measured and predicted phases of these elements, in the same method. Most of those were relaxed by a learned potential and then loosely by DFT, which in a few left the potential's cell as it was.", "In our tests the cohesive energies of 22 transition metals missed by 0.4 eV per atom on average, and a compound carries its elements' errors in proportion.", "The states at the Fermi level are averaged over about 0.1 eV.", "The formation energy is relative to fcc Ca, fcc Rh, fcc Ag and N₂ molecules.", "Our list of phases has no other structure of this formula, so none was compared."], "values": {"formation_energy_eV_per_atom": -0.609, "energy_above_hull_meV_per_atom": 10, "cohesive_energy_eV_per_atom": 4.06, "band_gap_eV": 0.0, "states_at_fermi_level_per_eV_per_atom": 0.39, "unenhanced_sommerfeld_coefficient_mJ_per_K2_per_mol_of_atoms": 0.91, "density_g_per_cm3": 5.29, "volume_Å3_per_atom": 19.13, "magnetic_order": "none", "dimensions_of_bonding": 3, "is_polar": false, "nearest_neighbours_Å": {"Rh–N": 1.9, "Ca–N": 2.51, "Ca–Ag": 3.15}, "neighbours": {"Ca": "2 N at 2.51 Å (180° apart), 4 Rh at 3.15 Å and 4 Ag at 3.15 Å", "Rh": "2 N at 1.90 Å (180° apart), 8 Ca at 3.15 Å and 4 Ag at 3.55 Å", "Ag": "8 Ca at 3.15 Å and 4 Rh at 3.55 Å", "N": "2 Rh at 1.90 Å (180° apart) and 4 Ca at 2.51 Å [NRh₂Ca₄ octahedron]"}, "shortest_distances_of_other_pairs_Å": {"Ca–Ca": 3.55, "Rh–Rh": 3.79, "Ag–Ag": 3.79}, "lowest_mixture_of_other_formulas": [{"formula": "Ca3N2", "space_group": "Ia-3", "share_of_atoms": 0.328, "formation_energy_eV_per_atom": -0.953, "structure_is_from": "the Materials Project"}, {"formula": "Ca6Ag16N", "space_group": "Im-3m", "share_of_atoms": 0.287, "formation_energy_eV_per_atom": -0.31, "structure_is_from": "the Materials Project"}, {"formula": "CaRh2", "space_group": "P6_3/mmc", "share_of_atoms": 0.216, "formation_energy_eV_per_atom": -0.448, "structure_is_by_analogy": true}, {"formula": "CaRhN", "space_group": "P4_2/mmc", "share_of_atoms": 0.169, "formation_energy_eV_per_atom": -0.718, "structure_is_from": "Alexandria"}], "energy_above_that_mixture_meV_per_atom": 10}, "structure": {"cell": {"a": 5.022, "c": 3.793}, "sites": [["Ca", "2e", 0, 0.5, 0.5], ["Rh", "1a", 0, 0, 0], ["Ag", "1c", 0.5, 0.5, 0], ["N", "1b", 0, 0, 0.5]], "relaxed_in": "r²SCAN", "before_relaxation": {"source": "a calculated one from the Open Quantum Materials Database", "space_group": "P4/mmm", "cell": {"a": 5.043, "c": 3.827}, "sites": [["Ca", "2e", 0, 0.5, 0.5], ["Rh", "1a", 0, 0, 0], ["Ag", "1c", 0.5, 0.5, 0], ["N", "1b", 0, 0, 0.5]]}}, "notes_on_the_results": {"notes": ["No lower state came from starting with parallel or opposed spins."]}, "run_times": {"relaxation_and_ground_state": ["The learned potential PET-MAD, first guess at the structure, which DFT may not use (5 atoms): 12 s on 4 vCPUs (AMD EPYC).", "r²SCAN single point, 11 runs: from 7 s (5 atoms, 384 k-points, light settings) to 35 s (10 atoms, 160 k-points, spin-polarised, light settings) on 4 vCPUs, summing to 2.7 min.", "r²SCAN relaxation, 2 runs (5 atoms): 10 s (384 k-points, 5 steps) and 18 s (882 k-points, 4 steps) on 4 vCPUs (AMD EPYC).", "r²SCAN single point with band energies (5 atoms, 448 k-points, bands at 228 k-points): 19 s on 4 vCPUs (Intel Xeon).", "Together these used 15 vCPU-minutes."]}}